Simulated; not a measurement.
{"formula": "Zr3Pt3Sb4", "space_group": "I-43d", "property": "relaxed structure and formation energy", "method": {"name": "r²SCAN", "program": "our DFT code", "known_error": "On compounds other than oxides and halides in our tests, it missed measured formation enthalpies by 0.06 eV per atom and volumes by 1.6% on average. Its competing phases and elements may have used any of our builds. Put on one zero, their energies agreed within 0.13 meV per atom in nine of ten, but about one magnetic run in fifty ended in another state."}, "notes": ["A learned potential took the relaxation's first steps, and DFT finished it. No distortion of lower symmetry was looked for, except any that an order of spins or orbitals brings, so the crystal may be unstable against one.", "The values with spin–orbit coupling rest on a further run, with no atom moved. All the others leave it out. In our tests on six compounds, our DFT code and VASP differed by 0.01 eV per atom on average in the coupling's effect on the formation energy.", "The hull is built from a list of measured and predicted phases of these elements, in the same method. Most of those were relaxed by a learned potential and then loosely by DFT, which in a few left the potential's cell as it was.", "In our tests the cohesive energies of 22 transition metals missed by 0.4 eV per atom on average, and a compound carries its elements' errors in proportion.", "The formation energy is relative to ω-Zr (lower in r²SCAN than its usual form), fcc Pt and rhombohedral Sb.", "Our list of phases has no other structure of this formula, so none was compared.", "The relaxed crystal is itself among the listed phases, one from the Materials Project."], "caution": "Some of these results are doubtful; see the notes after them.", "values": {"formation_energy_eV_per_atom": -0.906, "energy_above_hull_meV_per_atom": 64, "cohesive_energy_eV_per_atom": 5.34, "band_gap_eV": 0.93, "gap_is_direct": false, "least_direct_gap_eV": 1.17, "density_g_per_cm3": 10.61, "volume_Å3_per_atom": 21.07, "magnetic_order": "none", "formation_energy_with_spin_orbit_eV_per_atom": -0.893, "band_gap_with_spin_orbit_eV": 0.88, "least_direct_gap_with_spin_orbit_eV": 1.05, "dimensions_of_bonding": 3, "is_polar": false, "nearest_neighbours_Å": {"Pt–Sb": 2.67, "Zr–Pt": 2.89}, "neighbours": {"Zr": "4 Pt at 2.89 Å and 8 Sb (4 at 3.20 and 4 at 3.34 Å)", "Pt": "4 Sb at 2.67 Å and 4 Zr at 2.89 Å", "Sb": "3 Pt at 2.67 Å and 6 Zr (3 at 3.20 and 3 at 3.34 Å)"}, "shortest_distances_of_other_pairs_Å": {"Sb–Sb": 3.47}, "lowest_mixture_of_other_formulas": [{"formula": "Zr3Pt4Sb4", "space_group": "I-42m", "share_of_atoms": 0.825, "formation_energy_eV_per_atom": -1.019, "structure_is_from": "OQMD"}, {"formula": "ZrSb", "space_group": "Cmcm", "share_of_atoms": 0.087, "formation_energy_eV_per_atom": -0.814, "structure_is_from": "the Materials Project"}, {"formula": "Zr5Sb9", "space_group": "P4/n", "share_of_atoms": 0.087, "formation_energy_eV_per_atom": -0.663, "structure_is_by_analogy": true}], "energy_above_that_mixture_meV_per_atom": 64}, "structure": {"cell": {"a": 9.447}, "sites": [["Zr", "12a", 0.375, 0, 0.25], ["Pt", "12b", 0.875, 0, 0.25], ["Sb", "16c", 0.0903, 0.0903, 0.0903]], "relaxed_in": "r²SCAN", "before_relaxation": {"source": "a calculated one from the Materials Project", "space_group": "I-43d", "cell": {"a": 9.444}, "sites": [["Zr", "12a", 0.375, 0, 0.25], ["Pt", "12b", 0.875, 0, 0.25], ["Sb", "16c", 0.09, 0.09, 0.09]]}}, "notes_on_the_results": {"notes": ["No moments survive from a start with parallel spins.", "The band gap is indirect, from a point near k = (0.43, 0.43, 0) to Γ. The least direct gap lies at a point near k = (0.4, 0, 0). Here k is in the reciprocal axes of the conventional cell.", "Without spin–orbit coupling, a narrow gap in r²SCAN of a compound of Sb, Te, Hg or Tl can be too wide as well as too narrow."]}, "run_times": {"relaxation_and_ground_state": ["The learned potential PET-MAD, first guess at the structure, which DFT may not use (20 atoms): 14 s on 4 vCPUs (Intel Xeon).", "Our DFT code, r²SCAN single point, 4 runs (20 atoms): from 12 s (3×3×3 k-mesh) to 29 s (128 k-points) on 4 vCPUs (AMD EPYC), summing to 89 s.", "Our DFT code, r²SCAN relaxation (20 atoms, 4×4×4 k-mesh, 5 steps): 13 s on 16 vCPUs (AMD EPYC).", "Our DFT code, r²SCAN single point with band energies, 3 runs (20 atoms, 4×4×4 k-mesh): from 17 s (bands at 33 k-points) to 19 s (bands at 31 k-points) on 16 vCPUs (AMD EPYC), summing to 53 s.", "Our DFT code, r²SCAN+SOC single point with band energies (20 atoms, 3×3×3 k-mesh, bands at 11 k-points): 29 s on 16 vCPUs (AMD EPYC).", "Together these used 32 vCPU-minutes."]}}